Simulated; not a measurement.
{"formula": "La6Co3Te", "space_group": "P2_1/m", "property": "plasma frequency and Fermi velocity", "method": {"name": "r²SCAN", "program": "The DFT code and BoltzTraP2 26.3.1", "known_error": "In our tests on 28 metals, its plasma frequencies missed the measured ones by 13% in the median and were mostly too high, most of all in the magnets Fe and FeSn, at 1.7 and 2.6 times the measured."}, "notes": ["BoltzTraP2 interpolated the bands from 2040 irreducible k-points. The sums over the Fermi surface are at 300 K, without spin–orbit coupling. The plasma frequency is Drude's, unscreened. All electrons are taken to have one mean free path λ, which isn't calculated. Correlations that make electrons heavier are left out."], "values": {"plasma_frequency_eV": 1.73, "rms_fermi_velocity_1e5_m_per_s": 2.18, "resistivity_times_mean_free_path_1e-16_ohm_m2": 38.8, "lowest_plasma_frequency_eV": 1.27, "highest_plasma_frequency_eV": 2.26, "resistivity_times_mean_free_path_along_best_axis_1e-16_ohm_m2": 25.6, "resistivity_times_mean_free_path_along_worst_axis_1e-16_ohm_m2": 62.1}, "structure": {"cell": {"a": 11.9, "b": 4.09, "c": 12.301, "beta": 107.89}, "sites": [["La", "2e", 0.0294, 0.25, 0.3979], ["La", "2e", 0.1, 0.25, 0.9387], ["La", "2e", 0.3373, 0.25, 0.5446], ["La", "2e", 0.5834, 0.25, 0.916], ["La", "2e", 0.7246, 0.25, 0.2144], ["La", "2e", 0.8048, 0.25, 0.7473], ["Co", "2e", 0.0245, 0.25, 0.164], ["Co", "2e", 0.3429, 0.25, 0.9124], ["Co", "2e", 0.8192, 0.25, 0.5075], ["Te", "2e", 0.4404, 0.25, 0.3143]], "relaxed_in": "r²SCAN", "starting_structure": "a calculated one from the Alexandria database"}, "ground_state": {"method": "r²SCAN", "program": "dft", "energy_above_hull_meV_per_atom": 109, "magnetic_order": "none"}, "notes_on_the_results": {"notes": ["The plasma frequency is 2.26 eV along b, 1.51 at 6° from c and 1.27 at 6° from the normal to the bc plane, with a root mean square of 1.73. On their own k-mesh, these sums have 0.69 states per eV and atom at the Fermi level.", "The resistivity times λ is 25.6 × 10⁻¹⁶ Ω m² along b, 45.2 at 5° from c and 62.1 at 5° from the normal to the bc plane, with a harmonic mean of 38.8."]}, "run_times": {"this_property": ["r²SCAN single point with band energies, 11 runs (20 atoms, 90 k-points): from 33 s (bands at 44 k-points) to 2.1 min (bands at 290 k-points) on 16 vCPUs, summing to 15 min.", "BoltzTraP2, band interpolation and Boltzmann transport, 5 runs (20 atoms): from 3 s (10 bands, 112 irreducible k-points) to 21 s (10 bands, 2,040 irreducible k-points) on 4 vCPUs (AMD EPYC), summing to 39 s.", "Together these used 4.2 vCPU-hours."]}}